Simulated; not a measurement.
{"formula": "Zn4SeS3", "space_group": "P-43m", "property": "point defect", "of": {"defect": "F on Se's site"}, "method": {"name": "HSE06 supercell at one k-point, with the atoms relaxed from where r²SCAN left them after a search in PBEsol, and corrected for its size, with r²SCAN's changes of energy in a larger supercell of 96 atoms", "program": "VASP 6.6.1, with our DFT code for the band gap and the permittivities, and pydefect 0.10.1 for the correction", "known_error": "Twenty donors' levels were 0.13 eV from measured ones on average, but the eight deeper than 0.1 eV were 0.3 off and the worst 1.2; those tests had no larger supercell and no relaxation in the hybrid."}, "notes": ["Charges from +1 to −1 were calculated, in a supercell of 48 atoms whose images lie 9.5 Å apart. There, at one mean-value k-point, away from Γ, VASP relaxed nine defect structures with PBEsol, and then, with r²SCAN, the best at each charge that the defect held. A relaxation stops, often at its first step in the second functional, once it is predicted to gain under 4 meV more in the first or 8 meV in the second, and that gain is counted. One that runs out of steps may have up to 50 meV left. The size correction (after Kumagai and Oba) uses a static permittivity of 8.8.", "Only the nearest neighbours are listed, so longer bonds may be left out.", "The remaining notes are on the crystal's structure and ground state.", "The gap in r²SCAN is typically 20 to 30% too narrow, by our tests."], "caution": "Some of these results are doubtful; see the notes after them.", "structure": {"cell": {"a": 5.459}, "sites": [["Zn", "4e", 0.2563, 0.2563, 0.2563], ["Se", "1a", 0, 0, 0], ["S", "3c", 0, 0.5, 0.5]], "relaxed_in": "r²SCAN", "starting_structure": "an ordered model of a disordered alloy, made by putting other elements into a structure from the Materials Project or the Crystallography Open Database and relaxing it with the learned potential PET-OMat"}, "values": {"host_band_gap_eV": 3.06, "stable_charges": [1, -1], "transition_levels": [{"charges": "+1/-1", "above_valence_band_eV": 2.45, "below_conduction_band_eV": 0.61}]}, "ground_state": {"method": "r²SCAN", "program": "our DFT code", "energy_above_hull_meV_per_atom": 8, "magnetic_order": "none"}, "notes_on_the_results": {"notes": ["VASP then relaxed the perfect cell and four of the defect's structures in HSE06, on the same lattice. The perfect cell's atoms moved by up to 0.01 Å, which gained 0.00 eV, and the defect's structures were given the same moves beforehand. The valence-band top is the perfect cell's highest level, moved by r²SCAN's step from its k-point to the true top. The gap of 3.06 eV is HSE06's by our DFT code on r²SCAN's structure, plus the 0.03 eV by which relaxing widened it at the cell's k-point.", "With r²SCAN, VASP also relaxed the states that are stable or nearly so in a larger supercell, of 96 atoms whose images lie 13.4 Å apart, and corrected them likewise. That changed their energies by 0.00 eV at +1, −0.06 eV at 0 and −0.07 eV at −1. HSE06 wasn't run in that cell, and its energies at those charges are given the same changes.", "As the Fermi level rises through the gap, the defect's charge goes from +1 to −1. (+1/−1) lies 2.45 eV above the valence-band top and 0.61 eV below the conduction-band bottom. It takes more than one electron at once (negative U), and there the charge 0 lies 0.31 eV higher.", "Counting from the valence-band top, the study from r²SCAN's energies, in HSE06's gap of 3.03 eV on r²SCAN's structure, has (+1/−1) at 2.34 eV.", "At a charge of +1, it has 2 Zn at 2.07 Å, where Se had 4 Zn at 2.42 Å, and lies 0.4 Å off the site. At a charge of −1, it has 2 Zn at 1.97 Å, where Se had 4 Zn at 2.42 Å, and lies 1.1 Å off the site, and one Zn atom has moved 0.9 Å towards the defect's site.", "The defect's own relaxation in HSE06 gained 0.01 eV at +1, 0.01 eV at 0 and 0.02 eV at −1.", "The following capture's numbers are only for information, and aren't settled, since one of its two states isn't counted as stable. At a charge of −1 the defect can capture a hole from the valence-band top, which frees 2.15 eV. The atoms then move, by 5.4 amu^½ Å in mass-weighted distance, and give 0.87 eV to phonons, so the emission peaks at 1.28 eV. Of that relaxation, 0.12 eV is the correction for the cell's size, mostly for the ions' polarisation beyond it. The motion and its forces are only those within the cell. By the forces that set off that motion, the phonons' mean energy is 26 meV, and so the Huang–Rhys factor is 33. That makes the band 0.36 eV wide at half its height in the cold, and 0.52 eV at 300 K. The two states' parabolas cross 0.47 eV up, which is the classical barrier to capture without light. Any error in HSE06's gap passes into these energies. This capture is at the level (0/−1), 2.15 eV above the valence-band top and 0.91 eV below the conduction-band bottom. That isn't among the levels above, since the state at a charge of 0 misses being stable by 0.31 eV where it comes nearest. In that state, with one unpaired electron and 51% of the atoms' spin on two Zn, it has 3 Zn at 2.04 to 2.53 Å, where Se had 4 Zn at 2.42 Å, and lies 0.7 Å off the site.", "HSE06 often makes so wide a gap too narrow, by a few tenths of an eV or, in the widest, by over 2 eV, so levels may lie further from one edge or both than is given, and one just inside the true gap may be missed."]}, "run_times": {"this_property": ["Our DFT code, r²SCAN single point (8 atoms, 54 k-points): 4 s on 4 vCPUs (AMD EPYC).", "Our DFT code, HSE06 single point with band energies (8 atoms, 54 k-points, bands at 1 k-point): 17 s on 16 vCPUs (AMD EPYC).", "Our DFT code, r²SCAN single point with band energies (8 atoms, 108 k-points, bands at 4 k-points): 7 s on 4 vCPUs (AMD EPYC).", "Our DFT code, r²SCAN DFPT Γ-point phonons, permittivity and Born charges with their ground state (8 atoms, 5×5×5 k-mesh, 5×5×5 k-mesh for the density and further k-points of its own for the field's response): 19 s on 16 vCPUs (AMD EPYC).", "pydefect, finite-size charge corrections, 21 runs: 2 to 3 s each on 4 vCPUs, summing to 53 s.", "Its runs, timed or not, include those on the perfect crystal, and the semilocal search for the defect's structures."]}}